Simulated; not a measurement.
{"formula": "LiNiCl4", "space_group": "P-1", "property": "orbital make-up of the electronic states", "method": {"name": "r²SCAN+U+rVV10 (U = 2.4 eV on Ni), with Löwdin's projections of the states", "program": "our DFT code", "known_error": "In our tests on eleven compounds of Cr to Ni, VASP's U, which acts on other orbitals than our DFT code's, gave the d states 1 to 9 points more of the valence edge, in one made the lowest empty state another band's, and moved the d states' centre up by up to 0.4 eV and the anion's p down by up to 0.6 in the five where those were compared, while another choice of orbitals often changes a share by 10 to 60% of itself."}, "notes": ["Our DFT code projects the states on free atoms' orbitals, made orthogonal by Löwdin's method, and our own script averages over energy, so counts and shares are approximate.", "A shell's centre is the mean energy of the middle 80% of its filled states, over all its element's atoms, and its marks are the means around their 10% and 90% points. Its count includes its share of the bonds, so a formally empty shell has one too.", "Energies are from the valence-band top, and states are counted down to −12 eV, or −17 for Cl 3p. A shell may have gaps between its marks, so its centre is a mean and needn't be a level. Weight in a distant band can pull a mark far out, and the centre too.", "The U lowers the filled states of the shell that it acts on and raises the empty ones, so these figures depend on its size.", "The shares of the highest filled and the lowest empty state are means over any states that are degenerate with them. Those within 0.3 eV can differ, since a flatter band nearby can outweigh that state.", "The rest of the states lies in shells that aren't named, such as most elements' outer s, or in no orbital, as between the atoms. Most metals' empty p shells aren't projected on, so their neighbours' counts and shares take in part of that weight.", "The remaining notes are on the crystal's structure and ground state.", "In our tests on five chlorides and bromides, the gap in r²SCAN with a U was up to 1.5 eV too narrow.", "r²SCAN+U+rVV10 can choose the wrong magnetic order, or give one to a crystal that really has none."], "caution": "The crystal's structure or ground state is in some doubt; see the notes after the results.", "values": {"filled_shells": {"Ni 3d": {"electrons_per_atom": 8.2, "centre_eV": -3.4, "lower_mark_eV": -4.8, "upper_mark_eV": -1.5}, "Cl 3p": {"electrons_per_atom": 5.5, "centre_eV": -1.86, "lower_mark_eV": -4.1, "upper_mark_eV": -0.4}}, "shares_within_0.3_eV_of_the_valence_band_top_percent": {"Cl 3p": 94, "Ni 3d": 5, "the rest": 1}, "shares_within_0.3_eV_of_the_conduction_band_bottom_percent": {"Cl 3p": 75, "Ni 3d": 23, "the rest": 1}, "shares_of_the_highest_filled_state_percent": {"Cl 3p": 94, "Ni 3d": 6}, "shares_of_the_lowest_empty_state_percent": {"Cl 3p": 74, "Ni 3d": 24, "the rest": 2}}, "structure": {"cell": {"a": 3.497, "b": 6.041, "c": 5.877, "alpha": 102.83, "beta": 102.25, "gamma": 90.99}, "sites": [["Li", "1a", 0, 0, 0], ["Ni", "1e", 0.5, 0.5, 0], ["Cl", "2i", 0.1288, 0.3939, 0.2358], ["Cl", "2i", 0.4086, 0.1488, 0.766]], "relaxed_in": "r²SCAN+U+rVV10 (U = 2.4 eV on Ni)", "starting_structure": "a calculated one from the Alexandria database"}, "ground_state": {"method": "r²SCAN+U+rVV10", "program": "our DFT code", "energy_above_hull_meV_per_atom": 102, "magnetic_order": "antiferromagnetic"}, "notes_on_the_results": {"notes": ["The remaining notes are on the crystal's structure and ground state.", "The electrons with a U may settle in several states, and this is the lowest that a search found in this cell."]}, "run_times": {"this_property": ["Our DFT code, r²SCAN+U+rVV10 single point with density of states (12 atoms, 180 k-points, 10×10×10 k-mesh for the density of states, spin-polarised): 3.3 min on 16 vCPUs (Intel Xeon)."]}}